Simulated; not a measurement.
{"formula": "LaTa3O9", "space_group": "Pnma", "property": "point defect", "of": {"defect": "O vacancy", "site": ["O", "8d", 0.0271, 0.0327, 0.1565]}, "method": {"name": "HSE06 supercell at one k-point, with the atoms held where r²SCAN left them after a search in PBEsol, and corrected for its size", "program": "VASP 6.6.1, with our DFT code for the band gap and the permittivities, and pydefect 0.10.1 for the correction", "known_error": "Seven anion vacancies' levels were 0.5 eV from measured ones on average."}, "notes": ["In such a compound of Ta, HSE06's gap may be too wide as well as too narrow, and the levels' depths err with it.", "The remaining notes are on the crystal's structure and ground state.", "In a wide-gap oxide of Ti, V, Nb, Ta, Mo or W, the gap in r²SCAN is typically 0 to 15% below the measured edge of absorption, by our tests."], "caution": "Some of these results are doubtful; see the notes after them.", "values": {"host_band_gap_eV": 4.29, "stable_charges": [2, 0], "transition_levels": [{"charges": "+2/0", "above_valence_band_eV": 3.7, "below_conduction_band_eV": 0.59}]}, "structure": {"cell": {"a": 6.589, "b": 7.685, "c": 12.528}, "sites": [["La", "4c", 0.0486, 0.25, 0.5231], ["Ta", "4a", 0, 0, 0], ["Ta", "8d", 0.2188, 0.0022, 0.2836], ["O", "4c", 0.1918, 0.25, 0.3186], ["O", "4c", 0.2938, 0.25, 0.7959], ["O", "4c", 0.4364, 0.25, 0.5204], ["O", "8d", 0.0271, 0.0327, 0.1565], ["O", "8d", 0.0899, 0.017, 0.6657], ["O", "8d", 0.2165, 0.5278, 0.4568]], "relaxed_in": "r²SCAN", "starting_structure": "a measured one from the Crystallography Open Database"}, "ground_state": {"method": "r²SCAN", "program": "our DFT code", "energy_above_hull_meV_per_atom": 0, "magnetic_order": "none"}, "notes_on_the_results": {"notes": ["Charges from +2 to −2 were calculated, in a supercell of 104 atoms whose images lie 10.1 Å apart. There, at one mean-value k-point, away from Γ, VASP relaxed 15 defect structures with PBEsol, and then, with r²SCAN, the best at each charge that the defect held. A relaxation stops, often at its first step in the second functional, once it is predicted to gain under 4 meV more in the first or 8 meV in the second, and that gain is counted. One that runs out of steps may have up to 50 meV left. The size correction (after Kumagai and Oba) uses a static permittivity taken as 30 to over 200 by axis. In our DFT code's perturbation theory with r²SCAN a polar vibration is too near zero in frequency to fix the permittivity, and that vibration is taken as real and very soft. Of three sites it is on the one that is lowest at a charge of +2, by 1.45 and 1.48 eV in PBEsol. Its other charges were started only there, and on another site its levels may differ. Of the six sites that O has, only three were calculated.", "VASP then ran HSE06 on four of the defect's structures and on the perfect cell, with the atoms held. Those are the states that were stable in r²SCAN or might become so, and the hybrid hasn't tested any other charge. The valence-band top is the perfect cell's highest level, moved by r²SCAN's step from its k-point to the true top, and the gap of 4.3 eV is HSE06's by our DFT code. These values leave out spin–orbit coupling, which narrows the ground state's gap by 0.03 eV.", "As the Fermi level rises through the gap, the defect's charge goes from +2 to 0. (+2/0) lies 3.70 eV above the valence-band top and 0.59 eV below the conduction-band bottom. It takes more than one electron at once (negative U), and there the charge +1 lies 0.30 eV higher. No negative state was found to be stable in the gap.", "Counting from the valence-band top, the study from r²SCAN's energies, in the same gap, has (+2/0) at 3.61 eV.", "At a charge of +2, one O atom nearby moves 2.1 Å, into the empty site (so that the vacancy is then on that atom's site), and then has 3 Ta at 2.05 to 2.16 Å. At a charge of 0, one O atom nearby moves 1.0 Å, to lie between two empty sites, and then has 2 Ta at 1.95 to 2.05 Å and 1 O at 2.35 Å.", "At a charge of +2 the vacancy has moved from the site that is named to a neighbouring one, which may be of another kind. Only the nearest neighbours are listed, so longer bonds may be left out.", "Another form of this crystal is 4 meV per atom lower, so this one may be unstable to a distortion that this supercell can't hold."]}, "run_times": {"this_property": ["Our DFT code, r²SCAN single point (52 atoms, 18 k-points): 13 s on 16 vCPUs (AMD EPYC).", "Our DFT code, HSE06 single point (52 atoms, 8 k-points): 3.9 min on 16 vCPUs (AMD EPYC).", "Our DFT code, r²SCAN single point with band energies (52 atoms, 32 k-points, bands at 4 k-points): 14 s on 16 vCPUs (AMD EPYC).", "Our DFT code, r²SCAN DFPT Γ-point phonons, permittivity and Born charges with their ground state (52 atoms, 18 k-points, further k-points of its own for the field's response): 5.3 min on 16 vCPUs (AMD EPYC).", "Our DFT code, r²SCAN DFPT Γ-point phonons with their ground state (52 atoms, 72 k-points): 11 min on 16 vCPUs (AMD EPYC).", "pydefect, finite-size charge corrections, 24 runs: 2 to 11 s each on 4 vCPUs, summing to 1.8 min.", "Its runs, timed or not, include those on the perfect crystal, and the semilocal search for the defect's structures."]}}